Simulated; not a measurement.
{"formula": "Ca6Si2O", "space_group": "Fm-3m", "property": "Seebeck coefficient against doping and temperature", "of": {"carriers": "holes"}, "method": {"name": "Boltzmann equation at a constant relaxation time, on r²SCAN's bands with spin–orbit coupling", "program": "The DFT code and BoltzTraP2 26.3.1", "known_error": "In our tests on 18 doped crystals with gaps under 1 eV in r²SCAN, it missed 76 measured coefficients by 24 μV/K in the median, and nine in ten by under 100."}, "notes": ["BoltzTraP2 interpolated the bands from 117 k-points that symmetry leaves distinct, and misses further points near the edges by about 2 meV.", "The undoped values hang on the gap, and the coefficient above all on the assumption that electrons and holes have the same relaxation time. At 300 K they hold only for a perfect crystal, since a real one's defects can outnumber so few carriers. At 300 K the coefficient can be tens of μV/K off, since the sums count no state over 18 kT from the Fermi level.", "Each mass is that of one parabolic band with as many holes and the same conductivity or Seebeck coefficient. Those are of the holes alone, and count the undoped crystal's own among them.", "While one sign of carrier conducts, the coefficient depends on how the relaxation time changes with energy, and not on its length. The second set of values has scattering in proportion to the density of states, which in doped crystals missed measurements by more, nearly always falling short, and sometimes had the wrong sign.", "Doping only moves the Fermi level in the static crystal's bands, which is crude at 10²¹ per cm³. Phonon drag and polarons are left out, and whether the crystal can be so doped or so heated isn't calculated."], "caution": "Some of these results are doubtful; see the notes after them.", "values": {"net_doping_per_cm3": [1e+18, 1e+19, 1e+20, 1e+21], "seebeck_coefficient_microvolt_per_K": {"300 K": [743, 546, 348, 151], "600 K": [-290, 222, 389, 195], "900 K": [-221, -198, 218, 220]}, "seebeck_coefficient_with_scattering_by_density_of_states_microvolt_per_K": {"300 K": [572, 510, 316, 142], "600 K": [-354, -440, 138, 224], "900 K": [-218, -238, -302, 195]}, "conductivity_over_relaxation_time_1e18_per_ohm_m_s": {"300 K": [0.014, 0.13, 1.3, 12], "600 K": [0.23, 0.16, 1.0, 9.5], "900 K": [1.7, 1.4, 1.2, 8.2]}, "undoped_seebeck_coefficient_microvolt_per_K": {"300 K": -624, "600 K": -316, "900 K": -223}, "undoped_seebeck_coefficient_with_scattering_by_density_of_states_microvolt_per_K": {"300 K": -716, "600 K": -334, "900 K": -215}, "undoped_conductivity_over_relaxation_time_1e18_per_ohm_m_s": {"300 K": 0.0014, "600 K": 0.28, "900 K": 1.7}, "undoped_carriers_of_each_sign_per_cm3": {"300 K": 7900000000000000.0, "600 K": 2e+18, "900 K": 1.6e+19}, "fermi_level_below_the_valence_band_top_eV": {"300 K": [-0.17, -0.11, -0.05, 0.02], "600 K": [-0.33, -0.26, -0.14, -0.01], "900 K": [-0.39, -0.37, -0.25, -0.06]}, "conductivity_mass_in_electron_masses": {"300 K": [2.1, 2.1, 2.1, 2.3], "600 K": [2.8, 2.8, 2.8, 3.0], "900 K": [3.2, 3.2, 3.3, 3.4]}, "seebeck_mass_in_electron_masses": {"300 K": [7.0, 7.0, 6.9, 6.2], "600 K": [5.0, 5.0, 5.0, 4.6], "900 K": [4.1, 4.1, 4.1, 3.9]}, "highest_power_factor_over_relaxation_time_1e10_W_per_m_K2_s": {"300 K": 29, "600 K": 36, "900 K": 40}, "doping_at_that_power_factor_per_cm3": {"300 K": 7e+20, "600 K": 1e+21, "900 K": 1e+21}, "seebeck_coefficient_at_that_power_factor_microvolt_per_K": {"300 K": 184, "600 K": 195, "900 K": 220}, "gap_of_these_bands_eV": 0.46}, "structure": {"cell": {"a": 9.538}, "sites": [["Ca", "24e", 0.2462, 0, 0], ["Si", "8c", 0.25, 0.25, 0.25], ["O", "4a", 0, 0, 0]], "relaxed_in": "r²SCAN", "starting_structure": "a calculated one from the Alexandria database"}, "ground_state": {"method": "r²SCAN", "program": "dft", "energy_above_hull_meV_per_atom": 89, "magnetic_order": "none"}, "notes_on_the_results": {"notes": ["The undoped crystal's own electrons and holes change the coefficient by 10 μV/K or more up to 10¹⁹ per cm³ at 600 K and up to 10²⁰ at 900 K, and the second set's often at heavier doping and lower temperature too. Those values, of which some even have their sign reversed, hang on the gap, and on giving electrons and holes the same relaxation time. r²SCAN usually makes a gap too narrow. HSE06 gives these bands a gap of 0.73 eV.", "The bands have a gap of 0.46 eV, against a gap of 0.46 eV without spin–orbit coupling.", "Within 0.3 eV of their top, the valence bands have maxima at a point near k = (0.14, 0.14, 0.14) (8 valleys) and at Γ (one valley, 0.07 eV lower). Here k is in the reciprocal axes of the conventional cell. Valleys with a barrier of under 15 meV between them count as one.", "The highest power factor is sought among the dopings of 10¹⁷ to 10²¹ per cm³ that give the coefficient the carriers' own sign, and leave the Fermi level within 0.5 eV of the gap. At 600 and 900 K it is still rising at one of those limits.", "The remaining notes are on the crystal's structure and ground state.", "Another structure of this formula, one from Alexandria in space group P2_1/c, lies 22 meV per atom below the crystal.", "In r²SCAN, a gap as narrow as this crystal's is often half the real one, or less."]}, "run_times": {"this_property": ["r²SCAN+SOC single point with band energies, 4 runs (9 atoms, 5×5×5 k-mesh): from 6 s (bands at 16 k-points) to 16 s (bands at 69 k-points) on 16 vCPUs (AMD EPYC), summing to 43 s.", "BoltzTraP2, band interpolation and Boltzmann transport (9 atoms, 12 bands, 117 irreducible k-points): 8 s on 4 vCPUs (AMD EPYC).", "BoltzTraP2, band interpolation and search for valleys (9 atoms, 12 bands, 117 irreducible k-points): 7 s on 4 vCPUs (AMD EPYC).", "Together these used 12 vCPU-minutes."]}}